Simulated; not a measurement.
{"material": "amorphous Si₈₈C₁₂ at 2.257 g/cm³", "family": "covalent amorphous films", "design": {"base": "Si", "second": "C", "second_percent": 12, "third": null, "third_percent": 0, "fourth": null, "fourth_percent": 0, "packing": 95}, "nominal_atomic_percent": {"C": 12.0, "Si": 88.0}, "method": "One cell of this glass, which learned potentials quenched from the melt and DFT then relaxed. One cell's values scatter about the glass's. Springs hindered gas molecules from forming while it was hot, and where there is Si they also hinder any O from bonding to C or H. The density is an input. So fast a quench leaves far more dangling bonds than a real film has, and the composition may really crystallise or unmix. VASP then calculated the cells in r²SCAN+rVV10 at one k-point, without spin. A cell counts as relaxed if no force is over 0.15 eV/Å. A learned potential proposes how the ions follow a strain or a field, and directions in which it slides are pinned. That can leave one cell's modulus a fifth too high. The moduli are Voigt's averages, an upper bound. Neighbours are counted within 0.4 Å of the sum of their covalent radii but not across four-membered rings, and their means are over the atoms other than hydrogen. The mean bond length averages each kind of bond's median, and leaves out bonds to hydrogen. The formation energy is from the elements' crystals and molecules, whose runs had their own cutoff and k-meshes, with no correction. The electrons' responses are plain r²SCAN's. ε∞ and the Born charges are from our DFT code, by perturbation theory on a 6×6×6 mesh, and the ions' part of κ from its r²SCAN+rVV10 forces at one k-point, all with the cells as VASP had relaxed them. VASP's spectrum, of independent electrons on a 2×2×2 mesh, serves only to test each cell's gap and ε∞. No index is given.", "check_against_measurements": {"summary": "Against measurements on deposited films, at their measured densities, this method's mean error, and its root-mean-square error in a change, were: Young's modulus 15% high and 31% (9 cases, and 4 with no value); index 31% high and 76% (10 cases, and 7 with no value); dielectric constant κ 4% low and 23% (13 cases, and 1 with no value). Over amorphous materials of all sorts, they were 1% high and 2% for 50 bond lengths, and 1% high and 13% for 53 coordination numbers. The index did no better than predicting no change. No formation energy or thermal conductivity was compared. Those cases had ε∞, the Born charges and the forces from VASP, so κ with our DFT code's hasn't been compared with measurements.", "properties": {"Young's modulus": {"bar": "missed, with an error in a change of 31%, against a bar of 22% and 143% for predicting no change", "least_change_taken_as_resolved": "37%"}, "dielectric constant κ": {"bar": "missed, with an error in a change of 23%, against a bar of 15% and 40% for predicting no change", "least_change_taken_as_resolved": "27%"}, "mean bond length": {"bar": "missed, with an error in a change of 2.7% among films, against a bar of 2% and 22% for predicting no change", "least_change_taken_as_resolved": "4%"}, "mean coordination number": {"bar": "missed, with an error in a change of 13% (15% among films), against a bar of 10% and 69% for predicting no change", "least_change_taken_as_resolved": "17%"}}, "failed": {"refractive index": "an error in a change of 76%, against a bar of 3.5% and 18% for predicting no change"}}, "atoms_in_the_cell": {"C": 12, "Si": 88}, "density_g_per_cm3": 2.257, "youngs_modulus_gpa": 123.46, "mean_coordination": 3.92, "mean_bond_length_angstrom": 2.277, "formation_energy_ev_per_atom": 0.28, "pressure_gpa": -3.658, "static_dielectric_constant": 18.048, "bulk_modulus_gpa": 68.38, "shear_modulus_gpa": 51.481, "electronic_dielectric_constant": 16.477, "hse06_gap_between_levels_at_gamma_ev": 0.658, "failures": [], "structure_from_the_learned_potential": {"cubic_cell_side_angstrom": 12.438, "positions_angstrom": {"C": [[2.659, 3.245, 8.368], [9.837, 1.992, 10.115], [1.186, 1.412, 6.153], [11.187, 4.553, 11.024], [0.385, 4.356, 5.965], [10.275, 5.542, 8.698], [0.938, 5.892, 8.762], [9.967, 4.431, 4.229], [9.753, 2.969, 7.135], [11.294, 0.26, 7.675], [10.873, 1.643, 4.754], [12.352, 2.967, 8.568]], "Si": [[4.586, 5.483, 3.988], [0.178, 11.355, 11.302], [6.316, 9.073, 8.547], [12.087, 7.787, 3.186], [1.778, 4.459, 11.618], [0.184, 11.242, 4.303], [2.947, 10.395, 10.029], [1.972, 7.638, 2.869], [7.851, 11.064, 1.555], [7.217, 10.451, 5.222], [2.589, 5.317, 2.828], [9.93, 11.338, 7.625], [8.869, 3.214, 3.173], [0.821, 6.086, 6.726], [2.756, 9.13, 1.087], [11.185, 6.299, 1.541], [4.462, 0.505, 7.083], [5.892, 3.178, 10.3], [11.434, 1.796, 2.889], [5.198, 0.285, 2.957], [5.784, 7.1, 7.298], [1.447, 9.284, 11.462], [7.993, 0.064, 8.262], [7.438, 12.096, 3.631], [9.803, 9.88, 1.179], [8.307, 3.24, 9.992], [5.33, 3.357, 4.616], [11.895, 4.72, 9.195], [9.795, 2.06, 1.218], [6.269, 8.762, 3.824], [8.968, 4.424, 8.007], [8.941, 1.339, 4.558], [0.822, 2.284, 11.686], [4.783, 7.473, 5.212], [4.563, 2.293, 12.142], [3.595, 12.379, 11.924], [2.491, 4.943, 9.316], [8.174, 1.931, 6.734], [9.55, 5.233, 10.456], [9.507, 9.976, 5.51], [11.861, 8.723, 8.841], [6.663, 3.499, 2.712], [12.056, 7.738, 5.587], [5.935, 9.669, 1.579], [1.384, 2.097, 9.409], [6.274, 3.419, 6.678], [6.15, 5.683, 2.235], [4.441, 6.477, 9.204], [8.132, 6.891, 11.277], [1.034, 4.114, 4.179], [10.332, 11.159, 11.583], [12.288, 5.778, 11.914], [4.18, 1.356, 4.768], [9.809, 7.715, 5.959], [2.474, 7.712, 5.247], [4.139, 11.13, 1.468], [8.872, 0.446, 10.617], [1.921, 1.846, 4.422], [10.043, 7.311, 8.188], [1.437, 0.325, 0.334], [10.1, 9.986, 9.601], [4.569, 2.691, 8.237], [10.914, 9.889, 3.358], [7.976, 0.683, 0.394], [4.582, 8.708, 10.122], [0.551, 7.296, 10.201], [7.798, 7.116, 2.983], [0.277, 12.157, 8.872], [1.106, 3.062, 7.103], [7.395, 5.467, 6.637], [3.417, 4.315, 0.739], [4.73, 8.286, 0.059], [6.054, 5.572, 10.712], [4.993, 5.968, 0.281], [8.874, 5.931, 4.742], [1.15, 9.582, 5.786], [11.962, 0.54, 5.859], [10.926, 2.755, 11.542], [6.084, 1.74, 1.321], [1.348, 10.213, 8.091], [9.136, 7.524, 1.031], [10.79, 3.4, 5.592], [2.118, 0.269, 7.349], [6.253, 11.192, 7.334], [8.389, 8.417, 9.494], [10.77, 1.979, 8.399], [0.944, 0.468, 2.726], [11.409, 4.32, 2.951]]}}, "structure_relaxed_by_dft": {"cubic_cell_side_angstrom": 12.438, "positions_angstrom": {"C": [[2.654, 3.202, 8.393], [9.807, 2.007, 10.11], [1.215, 1.387, 6.14], [11.19, 4.548, 11.067], [0.407, 4.331, 5.962], [10.265, 5.532, 8.732], [0.94, 5.88, 8.787], [9.952, 4.424, 4.21], [9.74, 2.984, 7.117], [11.307, 0.274, 7.688], [10.867, 1.64, 4.744], [12.336, 2.972, 8.568]], "Si": [[4.596, 5.522, 3.981], [0.15, 11.377, 11.29], [6.32, 9.097, 8.544], [12.064, 7.757, 3.259], [1.768, 4.444, 11.655], [0.168, 11.23, 4.299], [2.957, 10.382, 10.039], [1.949, 7.66, 2.875], [7.867, 11.047, 1.542], [7.222, 10.451, 5.229], [2.59, 5.331, 2.838], [9.953, 11.334, 7.652], [8.84, 3.193, 3.169], [0.812, 6.066, 6.749], [2.732, 9.151, 1.086], [11.207, 6.282, 1.578], [4.524, 0.572, 7.062], [5.895, 3.196, 10.281], [11.429, 1.782, 2.857], [5.207, 0.292, 2.963], [5.804, 7.117, 7.297], [1.406, 9.295, 11.458], [8.002, 0.054, 8.241], [7.454, 12.07, 3.626], [9.822, 9.86, 1.17], [8.303, 3.28, 9.996], [5.337, 3.395, 4.602], [11.886, 4.709, 9.218], [9.773, 2.045, 1.207], [6.286, 8.767, 3.823], [8.96, 4.433, 8.0], [8.918, 1.331, 4.565], [0.798, 2.277, 11.684], [4.79, 7.499, 5.215], [4.576, 2.285, 12.124], [3.593, 12.361, 11.901], [2.484, 4.916, 9.344], [8.155, 1.94, 6.744], [9.56, 5.233, 10.496], [9.499, 9.956, 5.543], [11.874, 8.702, 8.814], [6.655, 3.518, 2.694], [11.997, 7.694, 5.67], [5.941, 9.67, 1.582], [1.339, 2.066, 9.424], [6.264, 3.457, 6.679], [6.158, 5.709, 2.226], [4.448, 6.468, 9.199], [8.138, 6.904, 11.275], [1.038, 4.109, 4.168], [10.311, 11.177, 11.588], [12.305, 5.774, 11.947], [4.192, 1.388, 4.756], [9.749, 7.688, 5.995], [2.481, 7.738, 5.242], [4.149, 11.133, 1.476], [8.845, 0.439, 10.608], [1.925, 1.847, 4.406], [10.039, 7.303, 8.222], [1.434, 0.333, 0.337], [10.144, 9.969, 9.614], [4.575, 2.71, 8.235], [10.898, 9.871, 3.379], [7.954, 0.667, 0.378], [4.603, 8.704, 10.133], [0.507, 7.3, 10.23], [7.811, 7.126, 2.975], [0.332, 12.223, 8.887], [1.116, 3.032, 7.108], [7.413, 5.489, 6.622], [3.414, 4.297, 0.752], [4.721, 8.284, 0.073], [6.064, 5.587, 10.718], [4.986, 5.96, 0.281], [8.862, 5.932, 4.714], [1.074, 9.569, 5.799], [11.969, 0.548, 5.857], [10.906, 2.746, 11.552], [6.083, 1.733, 1.323], [1.472, 10.401, 7.977], [9.153, 7.491, 1.03], [10.779, 3.398, 5.582], [2.243, 0.091, 7.095], [6.247, 11.209, 7.319], [8.391, 8.448, 9.499], [10.748, 1.992, 8.387], [0.936, 0.448, 2.729], [11.429, 4.295, 2.94]]}}, "run_times": ["melt and quenches on learned NEPs in LAMMPS, and an anneal on PET-MAD-S 1.6, 6 runs (100 atoms): 2,027 to 5,238 s each on 4 vCPUs (AMD EPYC, Intel Xeon).", "r²SCAN response to a field in our DFT code, 2 runs (100 atoms): 91 to 97 s each on one H100.", "r²SCAN+rVV10 force constants in our DFT code, along moves proposed by the learned potential PET-MAD-S 1.6, 2 runs (100 atoms): 159 to 199 s each on 8 vCPUs (AMD EPYC)."]}